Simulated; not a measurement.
{"formula": "MgP2O6", "space_group": "C2/c", "property": "point defect", "of": {"defect": "interstitial Mg"}, "method": {"name": "r²SCAN supercell at one k-point, searched from several starting structures in PBEsol, corrected for its size, and set against HSE06's band edges", "program": "VASP 6.6.1, with our DFT code for the band edges and the permittivity, and pydefect 0.10.1 for the correction", "known_error": "This sort of defect wasn't checked systematically, but donors' levels deeper than 0.1 eV were 0.4 eV from measured ones on average, and anion vacancies' 0.6 eV; formation energies were 0.5 eV off for Schottky and Frenkel pairs, nearly all in halides, and a like calculation of neutral oxygen vacancies was 0.8 eV off."}, "notes": ["Charges from +2 to −2 were calculated, in a supercell of 108 atoms whose images lie 10.0 Å apart. There, at one mean-value k-point, away from Γ, VASP relaxed eleven defect structures with PBEsol, and then, with r²SCAN, the best at each charge that the defect held. A relaxation stops, often at its first step in the second functional, once it is predicted to gain under 4 meV more in the first or 8 meV in the second, and that gain is counted. One that runs out of steps may have up to 50 meV left. The size correction (after Kumagai and Oba) uses a static permittivity of 4.6 to 6.0 by axis.", "The remaining notes are on the crystal's structure and ground state.", "The gap in r²SCAN is typically 20 to 30% too narrow, by our tests."], "caution": "Some of these results are doubtful; see the notes after them.", "values": {"host_band_gap_eV": 7.74, "stable_charges": [2, 0], "further_charges_may_be_stable": true, "transition_levels": [{"charges": "+2/0", "above_valence_band_eV": 4.2, "below_conduction_band_eV": 3.54}], "formation_energy_with_fermi_level_at_valence_band_top_eV": {"+2": -4.51, "+1": -0.03, "0": 3.88}, "formation_energy_with_fermi_level_in_mid_gap_eV": 3.23, "growth_for_these_energies": {"favours_the_defect": "most", "chemical_potentials_from_elements_at_0_K_eV": {"Mg": -3.92}, "in_equilibrium_with": ["elemental P", "solid Mg₂P₂O₇ from the Materials Project"]}, "opposite_growth": {"chemical_potentials_from_elements_at_0_K_eV": {"Mg": -7.11}, "in_equilibrium_with": ["O₂ gas at 1000 K and 1 bar", "solid MgP₄O₁₁ from the Materials Project"], "adds_to_formation_energy_eV": 3.19}, "capture_of_a_carrier": {"charge_before": 0, "captures": "hole", "zero_phonon_line_eV": 3.91, "relaxation_energy_eV": 1.62, "mean_phonon_energy_meV": 73, "huang_rhys_factor": 22.3, "classical_barrier_to_nonradiative_capture_eV": 0.81, "emission_peak_if_radiative_eV": 2.29, "emission_width_at_300_K_eV": 0.86}}, "structure": {"cell": {"a": 11.749, "b": 8.261, "c": 9.982, "beta": 119.04}, "sites": [["Mg", "4c", 0.25, 0.25, 0], ["Mg", "4e", 0, 0.5526, 0.25], ["P", "8f", 0.0088, 0.2383, 0.4768], ["P", "8f", 0.1972, 0.0096, 0.6967], ["O", "8f", 0.0289, 0.3809, 0.4033], ["O", "8f", 0.0493, 0.2588, 0.9185], ["O", "8f", 0.0759, 0.1072, 0.1517], ["O", "8f", 0.1444, 0.146, 0.5665], ["O", "8f", 0.2016, 0.4191, 0.8246], ["O", "8f", 0.2333, 0.0795, 0.8474]], "relaxed_in": "r²SCAN", "starting_structure": "a calculated one from the Materials Project"}, "ground_state": {"method": "r²SCAN", "program": "our DFT code", "energy_above_hull_meV_per_atom": 0, "magnetic_order": "none"}, "notes_on_the_results": {"notes": ["Aligned by the mean electrostatic potential, HSE06's valence-band top lies 0.87 eV below r²SCAN's, and its conduction-band bottom 0.35 eV above r²SCAN's, whose gap is 6.52 eV with the supercell's settings. Unless it is said below, a deep level stays put while those edges move, so its depth changes by that edge's shift.", "The level (+2/0) takes more than one electron at once (negative U), and there the charge +1 lies 0.29 eV higher.", "At a charge of +2, it has 5 O at 1.97 to 2.22 Å. At a charge of 0, it has 4 O at 1.87 to 2.02 Å, and 2 O atoms have moved 0.9 to 1.1 Å off their sites. At a charge of −2, it has 3 O at 1.85 to 2.04 Å, and one P atom has moved 1.3 Å towards it.", "From its element at 0 K, whatever else that would form, it costs 3.92 eV less.", "At a charge of 0 the defect can capture a hole from the valence-band top, which frees 3.91 eV. The atoms then move, by 3.3 amu^½ Å in mass-weighted distance, and give 1.62 eV to phonons, so the emission peaks at 2.29 eV. Of that relaxation, 0.36 eV is the correction for the cell's size, mostly for the ions' polarisation beyond it. The motion and its forces are only those within the cell. By the forces that set off that motion, the phonons' mean energy is 73 meV, and so the Huang–Rhys factor is 22. That makes the band 0.81 eV wide at half its height in the cold, and 0.86 eV at 300 K. The two states' parabolas cross 0.81 eV up, which is the classical barrier to capture without light. Any error in HSE06's gap passes into these energies. This capture is at the level (+1/0), 3.91 eV above the valence-band top and 3.83 eV below the conduction-band bottom. That isn't among the levels above, since the state at a charge of +1 misses being stable by 0.29 eV where it comes nearest. In that state, with one unpaired electron and 43% of the atoms' spin on one P, it has 4 O at 1.89 to 2.05 Å. Stiff modes rule the phonons' mean energy, so the Huang–Rhys factor is a lower bound. The hole is taken from its band's edge, though by this method it first traps itself in this crystal, by 1.04 eV, which would lower the zero-phonon line by as much. In our tests in GaN, this method's emission peaks were 0.15 to 0.9 eV too low.", "At a charge of −2 the defect has more electrons than its kind usually holds. The extra electrons may be trapped on the host's atoms beside it, and no run shows whether they would be lower if trapped far away.", "A charge more negative than 0 would be unusual for this defect, and isn't counted. Whether a charge more negative than 0 is stable isn't known, since that turns on an energy that this method can't give.", "These numbers aren't settled, and are only for information. With the Fermi level at the valence-band top, the formation energy came out at 10.71 eV at a charge of −1 and 15.68 eV at −2. Counted from the valence-band top, the runs put the level (0/−2) at 5.90 eV.", "O₂ is taken as no richer than at 1000 K and 1 bar, and all else is at 0 K. With the Fermi level less than 2.26 eV above the valence-band top its energy is below zero, so it would form until it had pushed the Fermi level back.", "The size correction reaches 1.5 eV, so the energy at a charge of +2 is less sure. Only its likeliest places were calculated, so a lower one may have been missed. Only the nearest neighbours are listed, so longer bonds may be left out. HSE06 often makes so wide a gap too narrow, by a few tenths of an eV or, in the widest, by over 2 eV, so levels may lie further from one edge or both than is given, and one just inside the true gap may be missed. The edges' error also passes into the formation energies of charged states, and of those with a shallow or localised carrier.", "Another form of this crystal is 2 meV per atom lower, so this one may be unstable to a distortion that this supercell can't hold."]}, "run_times": {"this_property": ["Our DFT code, r²SCAN single point (36 atoms, 30 k-points): 37 s on 4 vCPUs (AMD EPYC).", "Our DFT code, HSE06 single point with band energies (36 atoms, 16 k-points, bands at 1 k-point): 1.8 min on 16 vCPUs (AMD EPYC).", "Our DFT code, r²SCAN single point with band energies (36 atoms, 48 k-points, bands at 4 k-points): 10 s on 16 vCPUs (AMD EPYC).", "Our DFT code, r²SCAN DFPT Γ-point phonons, permittivity and Born charges with their ground state (36 atoms, 30 k-points, further k-points of its own for the field's response): 94 s on 16 vCPUs (AMD EPYC).", "pydefect, finite-size charge corrections, 16 runs: 2 to 4 s each on 4 vCPUs, summing to 41 s.", "Its runs, timed or not, include those on the perfect crystal, and any on an element, but not those behind its hull of competing phases."]}}